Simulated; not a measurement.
{"formula": "PbUS3", "space_group": "Pnma", "property": "electric field gradients and quadrupole couplings", "method": {"name": "r²SCAN+rVV10", "program": "dft", "known_error": "In our tests on 74 crystals, none a known magnet or with a U, 83 quadrupole couplings lay typically 10% from the measured ones, but small ones can be far off, and in four salts with nearly degenerate d orbitals Fe's Mössbauer splittings were mostly 1.6 to 3 times too large."}, "notes": ["The gradients are for atoms at rest. Vzz is the tensor's principal value of largest size. A coupling is the size of eQVzz/h, for the isotope's tabulated quadrupole moment Q (Stone, IAEA, INDC(NDS)-0833, 2021). A site's number counts its element's sites in the structure's order.", "Spin–orbit coupling is left out, which can move the gradients at and beside Pb and U. In our tests it moved some heavy elements' by next to nothing, and Bi's in Bi₂Se₃ by over half.", "We haven't compared a gradient at Pb with measurement, so the known error doesn't cover it.", "The remaining notes are on the crystal's structure and ground state.", "A partly filled 5f shell has several states in r²SCAN, and a calculation can end in one that is up to 0.1 eV per atom above the lowest, with another gap and another ranking of the magnetic orders.", "The ground state's moments on uranium are the spins alone, without the orbital moments that spin–orbit coupling brings. The real moments on uranium, and their order, may be quite different, or they may vanish.", "r²SCAN puts the filled 5f levels of uranium too high and the empty ones too low, which can close a gap, and then makes its magnetic order unreliable.", "r²SCAN+rVV10 can give a metal moments that are too large, or that the real one lacks, and can choose the wrong order."], "caution": "Some of these results are doubtful; see the notes after them.", "values": {"sites": {"Pb": {"Vzz_1e21_V_per_m2": 14.2, "asymmetry": 0.49}, "U": {"Vzz_1e21_V_per_m2": null}, "S1": {"Vzz_1e21_V_per_m2": 4.56, "asymmetry": 0.01, "Vzz_axis": "towards a neighbouring Pb", "isotope": "33S", "quadrupole_coupling_size_MHz": 7.65, "highest_NQR_line_MHz": 3.83}, "S2": {"Vzz_1e21_V_per_m2": -7.53, "asymmetry": 0.07, "Vzz_axis": "towards a neighbouring U", "isotope": "33S", "quadrupole_coupling_size_MHz": 12.6, "highest_NQR_line_MHz": 6.32}, "S3": {"Vzz_1e21_V_per_m2": 1.56, "asymmetry": 0.29, "isotope": "33S", "quadrupole_coupling_size_MHz": 2.63, "highest_NQR_line_MHz": 1.33}}}, "structure": {"cell": {"a": 9.581, "b": 4.071, "c": 13.824}, "sites": [["Pb", "4c", 0.0165, 0.25, 0.1686], ["U", "4c", 0.1756, 0.25, 0.5456], ["S", "4c", 0.1613, 0.25, 0.9851], ["S", "4c", 0.3, 0.25, 0.7159], ["S", "4c", 0.4935, 0.25, 0.1054]], "relaxed_in": "r²SCAN+rVV10", "starting_structure": "a calculated one from the Alexandria database"}, "ground_state": {"method": "r²SCAN+rVV10", "program": "dft", "energy_above_hull_meV_per_atom": 60, "magnetic_order": "ferromagnetic", "kind_of_order_is_decided_in_this_method": false}, "notes_on_the_results": {"notes": ["In 10²¹ V/m², Vzz comes out as +17.1 (asymmetry 0.39) at U. That isn't given as a value, since the f shell may be partly filled, and this calculation can't be relied on for which of its orbitals are filled.", "By Löwdin's projections, S1's p orbital along the axis of Vzz holds 1.48 electrons, and the two across it 1.55 each on average; S2's p orbital along the axis of Vzz holds 1.62 electrons, and the two across it 1.49 each on average; S3's p orbital along the axis of Vzz holds 1.49 electrons, and the two across it 1.52 each on average. These counts move charge from anions to cations, so they compare only between sites with like neighbours, and to about 0.03 electron. In our tests an imbalance of under 0.2 electron followed the gradient poorly.", "At Pb, a coarser mesh of k-points may change the gradient by up to a quarter, or by 0.04 × 10²¹ V/m² where it is small.", "The gradients are those of the magnetic state, whose order, uneven filling of the orbitals or slight distortion can give a site a gradient or an asymmetry that the structure's symmetry forbids. Where it makes a site's atoms differ, the largest is given. Vzz runs from +3.97 to +4.56 at S1, from −7.53 to −7.00 at S2, from +1.06 to +1.56 at S3, from +12.9 to +14.2 at Pb and from +11.7 to +17.1 at U. An NQR line leaves out the hyperfine field of that order, which would split it.", "The remaining notes are on the crystal's structure and ground state.", "The magnetic order is undecided, since the lowest states are too close to rank with confidence.", "A distortion to a lower symmetry strains the crystal by up to 0.5% and shifts atoms by up to 0.06 Å, which is averaged out in the structure that is given."]}, "run_times": {"this_property": ["r²SCAN+rVV10 single point with electric field gradients, 2 runs (20 atoms, spin-polarised): 5.0 min (180 k-points) and 23 min (360 k-points) on 16 vCPUs (Intel Xeon).", "r²SCAN+rVV10 single point (20 atoms, 192 k-points, spin-polarised): 6.2 min on 16 vCPUs (Intel Xeon).", "Together these used 9.0 vCPU-hours."]}}